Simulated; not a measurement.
{"formula": "Lu5Y11O24", "space_group": "P1", "property": "electronic permittivity and Born charges", "method": {"name": "HSE06 perturbation theory, with the ions held, on the structure from r²SCAN", "program": "dft", "known_error": "In our tests of HSE06 on 19 crystals without moments, the electronic permittivity was typically 2% from the measured one, and at worst 35% too low."}, "notes": ["The indices and the reflectance, at normal incidence, hold well below the gap and above the vibrations, and the polarisability is by Clausius and Mossotti's relation. A single permittivity is a mean over directions, and the single index and the reflectance follow from the mean electronic permittivity. The principal indices are listed lowest first, and the birefringence is their spread.", "Tensors have x along a and y in the plane of a and b, and a Born tensor is that of the atom at its site's listed position, with a row for each direction of the field. An element's sites are numbered in the structure's order.", "The structure's stability wasn't tested in HSE06.", "The remaining notes are on the crystal's structure and ground state.", "The gap in r²SCAN is typically 20 to 30% too narrow, by our tests."], "values": {"electronic_permittivity": 3.57, "refractive_index": 1.89, "principal_refractive_indices": [1.889, 1.89, 1.891], "birefringence": 0.002, "reflectance_below_the_gap": 0.095, "electronic_polarisability_Å3_per_formula_unit": 64.3, "electronic_permittivity_tensor": [[3.57, 0, 0], [0, 3.57, 0], [0, 0, 3.57]], "born_charges_e": [{"site": "Lu1", "mean": 3.51, "tensor": [[3.28, 0.1, -0.11], [0.06, 3.87, -0.25], [-0.09, -0.22, 3.37]]}, {"site": "Lu2", "mean": 3.51, "tensor": [[3.74, 0.04, -0.29], [0, 3.25, -0.09], [-0.31, -0.12, 3.53]]}, {"site": "Lu3", "mean": 3.5, "tensor": [[3.75, -0.28, 0.1], [-0.28, 3.53, -0.05], [0.14, -0.09, 3.23]]}, {"site": "Lu4", "mean": 3.51, "tensor": [[3.74, 0.07, -0.3], [0.03, 3.23, -0.08], [-0.33, -0.1, 3.56]]}, {"site": "Lu5", "mean": 3.51, "tensor": [[3.27, -0.16, -0.02], [-0.12, 3.71, 0.32], [0.01, 0.34, 3.54]]}, {"site": "Y1", "mean": 3.61, "tensor": [[3.83, -0.25, 0.05], [-0.25, 3.66, -0.06], [0.09, -0.09, 3.33]]}, {"site": "Y2", "mean": 3.73, "tensor": [[4.0, 0.37, -0.03], [0.36, 3.01, 0.02], [0.04, 0.05, 4.18]]}, {"site": "Y3", "mean": 3.75, "tensor": [[4.03, -0.27, -0.34], [-0.2, 3.9, -0.52], [-0.38, -0.49, 3.31]]}, {"site": "Y4", "mean": 3.61, "tensor": [[3.83, 0.22, 0.19], [0.25, 3.51, 0.2], [0.17, 0.17, 3.48]]}, {"site": "Y5", "mean": 3.61, "tensor": [[3.36, 0.08, -0.12], [0.05, 3.97, -0.26], [-0.1, -0.23, 3.5]]}, {"site": "Y6", "mean": 3.61, "tensor": [[3.38, 0.06, 0.13], [0.05, 3.42, -0.09], [0.1, -0.06, 4.02]]}, {"site": "Y7", "mean": 3.73, "tensor": [[4.02, -0.18, 0.37], [-0.24, 3.85, 0.47], [0.33, 0.49, 3.32]]}, {"site": "Y8", "mean": 3.73, "tensor": [[2.89, 0, -0.02], [0.01, 4.13, 0.04], [-0.01, -0.03, 4.17]]}, {"site": "Y9", "mean": 3.61, "tensor": [[3.39, 0.08, 0.11], [0.09, 3.43, -0.08], [0.07, -0.05, 4.0]]}, {"site": "Y10", "mean": 3.61, "tensor": [[3.37, -0.16, -0.01], [-0.11, 3.8, 0.27], [0.01, 0.3, 3.65]]}, {"site": "Y11", "mean": 3.61, "tensor": [[3.87, 0.23, 0.19], [0.26, 3.46, 0.2], [0.16, 0.17, 3.51]]}, {"site": "O1", "mean": -2.4, "tensor": [[-2.34, 0.2, 0.08], [0.29, -2.58, -0.22], [0.08, -0.14, -2.28]]}, {"site": "O2", "mean": -2.42, "tensor": [[-2.4, 0.22, -0.1], [0.22, -2.6, 0.25], [-0.06, 0.16, -2.27]]}, {"site": "O3", "mean": -2.4, "tensor": [[-2.71, -0.28, 0.03], [-0.18, -2.28, -0.01], [-0.02, -0.04, -2.21]]}, {"site": "O4", "mean": -2.4, "tensor": [[-2.15, 0.03, 0], [0.07, -2.37, -0.26], [0.08, -0.2, -2.69]]}, {"site": "O5", "mean": -2.42, "tensor": [[-2.39, -0.04, -0.21], [-0.08, -2.2, -0.05], [-0.28, 0, -2.68]]}, {"site": "O6", "mean": -2.38, "tensor": [[-2.13, 0.01, 0.02], [-0.1, -2.81, -0.06], [0.02, 0, -2.2]]}, {"site": "O7", "mean": -2.41, "tensor": [[-2.15, -0.02, 0.03], [-0.11, -2.81, -0.08], [0.02, -0.03, -2.26]]}, {"site": "O8", "mean": -2.38, "tensor": [[-2.35, -0.04, -0.23], [-0.09, -2.17, -0.08], [-0.31, -0.01, -2.63]]}, {"site": "O9", "mean": -2.42, "tensor": [[-2.2, 0.02, 0], [0.07, -2.4, -0.27], [0.07, -0.22, -2.67]]}, {"site": "O10", "mean": -2.4, "tensor": [[-2.37, 0.23, -0.11], [0.25, -2.61, 0.26], [-0.06, 0.15, -2.22]]}, {"site": "O11", "mean": -2.4, "tensor": [[-2.69, -0.3, 0.07], [-0.2, -2.26, 0], [0.02, -0.01, -2.26]]}, {"site": "O12", "mean": -2.42, "tensor": [[-2.38, 0.21, 0.07], [0.29, -2.58, -0.22], [0.06, -0.16, -2.3]]}, {"site": "O13", "mean": -2.4, "tensor": [[-2.36, 0, 0.23], [-0.05, -2.14, 0.09], [0.21, -0.01, -2.7]]}, {"site": "O14", "mean": -2.4, "tensor": [[-2.17, -0.02, 0.01], [0.03, -2.37, 0.24], [-0.09, 0.28, -2.66]]}, {"site": "O15", "mean": -2.41, "tensor": [[-2.37, -0.2, -0.12], [-0.16, -2.54, -0.21], [-0.14, -0.31, -2.31]]}, {"site": "O16", "mean": -2.42, "tensor": [[-2.72, 0.17, 0.24], [0.09, -2.26, 0.02], [0.18, 0, -2.29]]}, {"site": "O17", "mean": -2.38, "tensor": [[-2.71, 0.09, -0.3], [0.08, -2.21, 0.01], [-0.17, 0.01, -2.22]]}, {"site": "O18", "mean": -2.41, "tensor": [[-2.42, -0.17, 0.17], [-0.2, -2.49, 0.18], [0.25, 0.23, -2.31]]}, {"site": "O19", "mean": -2.42, "tensor": [[-2.4, -0.16, 0.15], [-0.2, -2.53, 0.2], [0.22, 0.25, -2.34]]}, {"site": "O20", "mean": -2.4, "tensor": [[-2.72, 0.11, -0.27], [0.1, -2.24, 0.03], [-0.16, 0.02, -2.23]]}, {"site": "O21", "mean": -2.43, "tensor": [[-2.72, 0.19, 0.23], [0.1, -2.25, 0.02], [0.18, 0, -2.3]]}, {"site": "O22", "mean": -2.4, "tensor": [[-2.16, -0.02, -0.01], [0.03, -2.36, 0.23], [-0.09, 0.28, -2.67]]}, {"site": "O23", "mean": -2.4, "tensor": [[-2.36, -0.21, -0.12], [-0.16, -2.52, -0.19], [-0.15, -0.28, -2.32]]}, {"site": "O24", "mean": -2.4, "tensor": [[-2.37, -0.01, 0.26], [-0.06, -2.15, 0.12], [0.25, 0.01, -2.68]]}]}, "structure": {"cell": {"a": 9.115, "b": 9.115, "c": 9.115, "alpha": 109.45, "beta": 109.45, "gamma": 109.4}, "sites": [["Lu", "1a", 0, 0, 0], ["Lu", "1a", 0.0328, 0.2825, 0.8169], ["Lu", "1a", 0.2815, 0.8155, 0.0325], ["Lu", "1a", 0.4669, 0.7828, 0.7516], ["Lu", "1a", 0.5298, 0.2812, 0.3147], ["Y", "1a", 0.2167, 0.2501, 0.5328], ["Y", "1a", 0.2493, 0.5306, 0.283], ["Y", "1a", 0.2503, 0.0333, 0.7861], ["Y", "1a", 0.4978, 0.5647, 0.0641], ["Y", "1a", 0.4998, 0.0636, 0.5643], ["Y", "1a", 0.717, 0.7511, 0.5342], ["Y", "1a", 0.7473, 0.0324, 0.2807], ["Y", "1a", 0.7506, 0.5329, 0.7824], ["Y", "1a", 0.782, 0.3127, 0.0326], ["Y", "1a", 0.9677, 0.7827, 0.2491], ["Y", "1a", 0.9994, 0.5007, 0.5035], ["O", "1a", 0.0117, 0.2587, 0.0535], ["O", "1a", 0.0208, 0.5737, 0.2941], ["O", "1a", 0.0229, 0.763, 0.0204], ["O", "1a", 0.2082, 0.7625, 0.7557], ["O", "1a", 0.2177, 0.9899, 0.513], ["O", "1a", 0.2339, 0.5641, 0.0402], ["O", "1a", 0.2641, 0.5053, 0.5282], ["O", "1a", 0.2806, 0.0761, 0.058], ["O", "1a", 0.2895, 0.3028, 0.8152], ["O", "1a", 0.477, 0.486, 0.2706], ["O", "1a", 0.4789, 0.3035, 0.5402], ["O", "1a", 0.4873, 0.8014, 0.512], ["O", "1a", 0.5052, 0.0184, 0.3097], ["O", "1a", 0.5179, 0.7932, 0.0088], ["O", "1a", 0.5205, 0.0599, 0.8253], ["O", "1a", 0.7062, 0.52, 0.0094], ["O", "1a", 0.7186, 0.7767, 0.7992], ["O", "1a", 0.7342, 0.262, 0.2416], ["O", "1a", 0.7602, 0.8047, 0.3249], ["O", "1a", 0.7842, 0.2921, 0.7715], ["O", "1a", 0.7892, 0.5424, 0.5531], ["O", "1a", 0.9763, 0.27, 0.5562], ["O", "1a", 0.9788, 0.0036, 0.7436], ["O", "1a", 0.9885, 0.0451, 0.2478]], "relaxed_in": "r²SCAN", "starting_structure": "a guess, made by putting other elements into another crystal's structure, and relaxing or resizing it with learned potentials"}, "ground_state": {"method": "r²SCAN", "program": "dft", "energy_above_hull_meV_per_atom": 2, "magnetic_order": "none"}, "run_times": {"this_property": ["HSE06 single point (40 atoms, 8 k-points): 46 s on 16 vCPUs (AMD EPYC).", "HSE06 DFPT permittivity and Born charges with their ground state (40 atoms, 8 k-points, further k-points of its own for the field's response): 4.6 min on 32 vCPUs (Intel Xeon).", "Together these used 2.7 vCPU-hours."]}}